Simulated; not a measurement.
{"formula": "Y4Ni13C4", "space_group": "Cmmm", "property": "orbital make-up of the electronic states", "method": {"name": "r²SCAN, with Löwdin's projections of the states", "program": "our DFT code", "known_error": "In our tests on 61 crystals, our DFT code and VASP agreed within 0.05 eV on a centre and 1 point on a share nine times in ten, but another choice of orbitals often changes a share by 10 to 60% of itself, and typically moves a centre by 0.1 eV, or by 0.3 for an early metal's d and 0.7 for a metal's p."}, "notes": ["Our DFT code projects the states on free atoms' orbitals, made orthogonal by Löwdin's method, and our own script averages over energy, so counts and shares are approximate.", "A shell's centre is the mean energy of the middle 80% of its filled states, over all its element's atoms, and its marks are the means around their 10% and 90% points. Its count includes its share of the bonds, so a formally empty shell has one too.", "Energies are from the Fermi level, and states are counted down to −12 eV, or −17 for Y 4d and C 2p. A shell may have gaps between its marks, so its centre is a mean and needn't be a level. Weight in a distant band can pull a mark far out, and the centre too.", "Densities of states are of both spins, and are converged to about 5%, except beside narrow peaks and in dips. Those at the Fermi level are averaged over about 0.1 eV, so beside a steep edge they take in its tail.", "The rest of the states lies in shells that aren't named, such as most elements' outer s, or in no orbital, as between the atoms. Most metals' empty p shells aren't projected on, so their neighbours' counts and shares take in part of that weight.", "The d shell of Y is wide enough to take in part of the neighbours' states, so its weight in the filled states and at the Fermi level can be too high."], "caution": "The crystal's structure or ground state is in some doubt; see the notes after the results.", "structure": {"cell": {"a": 11.656, "b": 11.897, "c": 3.841}, "sites": [["Y", "4g", 0.1521, 0, 0], ["Y", "4i", 0, 0.3115, 0], ["Ni", "2c", 0.5, 0, 0.5], ["Ni", "4e", 0.25, 0.25, 0], ["Ni", "4g", 0.3774, 0, 0], ["Ni", "8q", 0.108, 0.1769, 0.5], ["Ni", "8q", 0.1819, 0.3917, 0.5], ["C", "4f", 0.25, 0.25, 0.5], ["C", "4j", 0, 0.0572, 0.5]], "relaxed_in": "r²SCAN", "starting_structure": "a calculated one from the Materials Project"}, "values": {"filled_shells": {"Y 4d": {"electrons_per_atom": 2.2, "centre_eV": -2.86, "lower_mark_eV": -6.1, "upper_mark_eV": -0.8}, "Ni 3d": {"electrons_per_atom": 8.8, "centre_eV": -2.16, "lower_mark_eV": -3.8, "upper_mark_eV": -0.9}, "C 2p": {"electrons_per_atom": 3.5, "centre_eV": -5.58, "lower_mark_eV": -7.9, "upper_mark_eV": -1.9}}, "states_at_the_fermi_level_per_eV_per_atom": 0.44, "mean_states_per_eV_per_atom_in_ranges_from_the_fermi_level": {"−1.5 to 0 eV": 1.22, "−0.3 to 0 eV": 0.45, "0 to 0.3 eV": 0.52, "0 to 1.5 eV": 0.44}, "shares_at_the_fermi_level_percent": {"Ni 3d": 66, "Y 4d": 11, "C 2p": 9, "the rest": 14}, "states_at_the_fermi_level_per_eV_per_atom_of_its_element": {"Y 4d": 0.27, "Ni 3d": 0.47, "C 2p": 0.2}}, "ground_state": {"method": "r²SCAN", "program": "our DFT code", "energy_above_hull_meV_per_atom": 8, "magnetic_order": "antiferromagnetic", "kind_of_order_is_decided_in_this_method": false}, "notes_on_the_results": {"notes": ["Within 1.5 eV of the Fermi level the density of states, per eV and atom and averaged over about 0.1 eV, is highest (2.18) at the lower end of that range. Within 1.5 eV of the Fermi level it is lowest (0.34) at +0.60 eV.", "The remaining notes are on the crystal's structure and ground state.", "The magnetic order is undecided, since the lowest states are too close to rank with confidence. Only some starts reach its moments, and DFT often gives such a metal moments that the real one lacks, so this one's may not be real."]}, "run_times": {"this_property": ["Our DFT code, r²SCAN single point with density of states (42 atoms, 81 k-points, 612-point k-mesh for the density of states, spin-polarised): 6.5 min on 16 vCPUs (AMD EPYC)."]}}